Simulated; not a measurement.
{"formula": "Ba3Zn2As4", "space_group": "C2/m", "property": "surface energy and work function", "of": {"face": "(1 1 -2)", "termination": "Zn, with As at 0.28 Å beneath it as cut"}, "method": {"name": "r²SCAN+rVV10 on a slab", "program": "dft", "known_error": "In our r²SCAN tests, work functions were 0.2 eV too low on average and up to 0.7 (37 faces of 16 crystals), and five elements' mean surface energies within 21% of measurement; compounds' are untested."}, "notes": ["The surface stress is rough: in our test on one face of a metal, it went from 0.8 to 1.9 N/m with the mesh and the thickness.", "The cut breaks 11.1 Ba–As (3.27 to 3.57 Å), 2.2 Zn–As (2.60 Å) and 1.1 As–As (2.47 Å) bonds per nm², for the two new faces together.", "The slab is bare and stoichiometric. A learned potential (PET-OMat) chose its cut and starting positions, from which r²SCAN+rVV10 relaxed it. A reconstruction may have been missed, and no other thickness was tried."], "caution": "The crystal's structure or ground state is in some doubt; see the notes after the results.", "structure": {"cell": {"a": 16.849, "b": 4.467, "c": 7.201, "beta": 113.36}, "sites": [["Ba", "2a", 0, 0, 0], ["Ba", "4i", 0.1444, 0, 0.5835], ["Zn", "4i", 0.3297, 0, 0.0395], ["As", "4i", 0.2062, 0, 0.1625], ["As", "4i", 0.4887, 0, 0.3198]], "relaxed_in": "r²SCAN+rVV10", "starting_structure": "a measured one from the Crystallography Open Database", "slab": {"atoms": 36, "thickness_A": 11.1, "surface_cell": {"a": 8.72, "b": 10.94, "gamma": 109.6}}}, "values": {"surface_energy_J_per_m2": 0.66, "work_function_eV": 3.62, "tensile_surface_stress_averaged_over_directions_N_per_m": 0.5, "outer_atoms_move_out_from_slab_middle_A": {"Zn": -0.44}}, "ground_state": {"method": "r²SCAN+rVV10", "program": "dft", "energy_above_hull_meV_per_atom": 3, "magnetic_order": "none"}, "notes_on_the_results": {"notes": ["The remaining notes are on the crystal's structure and ground state.", "The ground state's bands, in r²SCAN+rVV10, touch or overlap only slightly, and that functional can close a real gap."]}, "run_times": {"this_property": ["The learned potential PET-OMat, first guess at the structure, which DFT may not use (9 atoms): 8 s on 4 vCPUs (Intel Xeon).", "The learned potential PET-OMat, screening and relaxations of candidate slabs, 4 runs (at most 128 atoms): from 33 s (1 face) to 3.9 min (15 faces) on 16 vCPUs (AMD EPYC), summing to 7.7 min.", "r²SCAN+rVV10 relaxation in a fixed cell, 3 runs (cell with vacuum): from 28 s (18 atoms, 45 k-points, 4 steps) to 81 s (45 atoms, 15 k-points, 8 steps) on 16 vCPUs (AMD EPYC), summing to 3.0 min.", "r²SCAN+rVV10 single point, 4 runs: from 40 s (18 atoms, 91 k-points, cell with vacuum) to 76 s (45 atoms, 32 k-points, cell with vacuum) on 16 vCPUs (AMD EPYC), summing to 3.9 min.", "r²SCAN+rVV10 single point, 2 runs (9 atoms): 2.0 min (840 k-points) and 2.2 min (910 k-points) on 4 vCPUs (Intel Xeon 6975P-C).", "Together these used 4.2 vCPU-hours.", "These runs were for 3 cuts of its faces together."]}}